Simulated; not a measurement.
{"material": "amorphous SiO₂/largely crystalline HfO₂ with an oxide layer of 75% Ho and 25% Gd", "family": "dipole layers between amorphous silica and largely crystalline hafnia", "design": {"dopant": "Ho", "codopant": "Gd", "share": 25}, "added_cations_1e14_per_cm2": {"Gd": 1.81, "Ho": 5.44}, "method": "Learned potentials made this structure. NEP89 quenched the two films, and PET-MAD relaxed them, and then, with every mass set to 25 u, melted the middle of the stack at 5000 K, held it at 3200 K for 4.5 ps, cooled it to 1400 K in 9 ps and then to 100 K, and relaxed it. r²SCAN in VASP at 420 eV (PAW, Γ point, dipole correction) then relaxed it for up to 12 steps, towards 0.12 eV/Å. Atoms tagged 0 stayed where the potentials put them, and those tagged 2 moved as one body. A threshold shift is the vacuum step of a blank, which is the same stack with a layer of HfO₂, less this stack's. The learned potential is poor for open 4f shells, so it melted Y in place of Gd, and only the DFT relaxation tells the two apart. There Gd is trivalent, with its 4f electrons held in the core, so their levels are left out of the gap. The learned potential is poor for open 4f shells, so it melted Y in place of Ho, and only the DFT relaxation tells the two apart. There Ho is trivalent, with its 4f electrons held in the core, so their levels are left out of the gap. Our DFT code has no PAW file of Eu, Gd or Yb with 4f in the core, so VASP calculated these cells. The undoped ones are our DFT code's.", "check_against_measurements": "This method missed its check: for six elements, differences between mean shifts were 0.32 V off, where 0.25 was allowed and predicting no change gives 0.44. That supports a large change's direction, and not its size. The other quantities are unchecked. Measured with Gd alone, in other stacks: about −0.35 V from a cap of unknown dose, though +0.11 V without the gate's silicon overlayer (Caraveo-Frescas et al., Applied Physics Letters, 2012). No measured shift was compared for Ho.", "limits": "There is no silicon channel, gate metal or fixed charge, and the layer was put at the interface by hand. The potentials have no explicit long-range electrostatics. PET-MAD's energies favour large dipoles more than r²SCAN's do, so it probably exaggerates differences between layers. The slab's free faces can set its gap. The melt's height is fixed by an assumed volume for each oxide, which the added thickness mostly repeats.", "note": "This is one small glass. Its step scatters from glass to glass by 0.6 to 1.2 V, depending on the layer, so only the mean of many is a prediction. A state's shares are of its weight inside VASP's PAW spheres, and another division would give other shares.", "caution": "Some of these results are doubtful; see the notes after them.", "zero_of_the_shifts": "The blank only adds HfO₂ to HfO₂, which should shift nothing, yet its vacuum step lies 0.26 ± 0.05 V from that of the stack with no layer, for an unknown cause. So the zero of these shifts is unsure by about that much, and those from the blank were mostly more negative than the measured ones. This layer's mean shift is negative from the blank and positive from the stack with no layer, so the calculation doesn't show which way it moves a threshold.", "threshold_shift_of_all_cells_V": {"mean": -0.245, "standard_error": 0.076, "cells": 127, "mean_from_the_stack_with_no_layer": 0.015}, "r2SCAN": {"vacuum_step_hafnia_less_silica_eV": -2.971, "slab_gap_eV": 2.876, "highest_filled_state_shares": {"O": 0.91, "Si": 0.0, "Hf": 0.0, "Ho": 0.08, "Gd": 0.0}, "lowest_empty_state_shares": {"O": 0.14, "Si": 0.0, "Hf": 0.86, "Ho": 0.0, "Gd": 0.0}, "threshold_shift_V": 1.633, "largest_force_left_eV_per_angstrom": 0.844, "dopants": {"Gd": {"effective_coordination_number": 5.66, "oxygen_bond_angstrom": 2.291, "share_of_its_oxygens_on_Si": 0.7, "share_of_its_oxygens_on_Hf": 0.3}, "Ho": {"effective_coordination_number": 5.2, "oxygen_bond_angstrom": 2.222, "share_of_its_oxygens_on_Si": 0.54, "share_of_its_oxygens_on_Hf": 0.54}}, "Si_O_Si_bridges": 38, "oxygens_on_one_Si": 21, "O_O_bonds": 0}, "structure_from_the_learned_potentials": {"cell_angstrom": [10.5, 10.5, 30.0], "elements": "O Si O O O O Si O O O Si O O O Si O O Si O Si O Si O O O Si O Si Si O Si Si O O O O Si O O O O O Si O O O O O Si Si Si Si O O O O O O O O Si O O Si Si Si O O Si O Si O Hf O O O Hf Hf Hf O O O Hf Hf O O O Hf Hf O O Hf O O O O Hf O O Hf Hf Hf O O O O O O Hf O Hf O O O O O Hf O Hf Hf O Hf O Hf O O O O O O Hf O Hf O O O O O Hf Hf O O O O O Ho O O O Gd Ho Ho Ho Ho Ho O O O O O O O O Gd", "tags": "10101111011001011011101010001011110111000010000100101010010000010110110022222221112212211212111112211222112221112121212121212121221122121211121111111111111111111111", "positions_angstrom": [[7.404, 0.502, 15.48], [9.276, 6.598, 9.099], [7.376, 0.449, 18.185], [2.996, 5.014, 5.382], [6.837, 1.126, 11.578], [8.316, 8.512, 12.456], [1.027, 6.67, 13.299], [9.106, 1.154, 13.219], [1.563, 6.036, 7.113], [8.907, 6.447, 10.68], [2.52, 4.501, 12.152], [9.256, 2.443, 7.666], [2.486, 1.594, 9.106], [3.476, 9.745, 14.574], [8.118, 1.306, 7.555], [5.214, 9.673, 16.578], [3.59, 9.669, 11.893], [5.619, 5.34, 8.653], [1.58, 5.821, 17.327], [4.408, 9.182, 10.557], [4.998, 7.614, 15.043], [3.418, 9.474, 7.636], [4.493, 7.551, 10.856], [8.483, 7.932, 8.58], [6.996, 7.658, 18.341], [4.455, 5.193, 6.085], [5.246, 6.572, 5.722], [1.819, 4.564, 6.449], [0.761, 1.127, 16.776], [4.248, 5.209, 7.743], [8.386, 7.631, 17.421], [1.513, 2.618, 9.974], [1.523, 5.772, 12.044], [9.89, 6.696, 13.232], [0.328, 7.123, 9.045], [2.056, 7.971, 13.53], [4.979, 9.261, 15.008], [0.244, 8.324, 11.481], [0.644, 3.569, 8.954], [4.739, 2.2, 7.799], [10.146, 8.079, 6.671], [4.772, 8.794, 7.06], [9.418, 7.504, 11.837], [6.522, 4.073, 8.134], [7.016, 1.912, 6.521], [3.622, 9.763, 9.239], [6.17, 6.789, 8.181], [5.904, 9.686, 10.255], [5.922, 2.996, 7.043], [5.887, 7.631, 6.807], [7.138, 0.276, 10.248], [8.675, 8.676, 7.155], [2.503, 3.648, 10.792], [8.685, 10.321, 7.204], [0.618, 1.835, 11.07], [0.257, 4.085, 6.346], [2.465, 3.141, 6.971], [1.384, 5.957, 14.707], [2.119, 8.528, 7.489], [7.323, 1.287, 8.97], [10.026, 3.853, 7.8], [3.101, 0.407, 6.903], [5.366, 3.873, 5.783], [5.087, 6.188, 11.504], [0.922, 7.451, 7.552], [8.046, 1.072, 16.769], [4.016, 5.192, 12.352], [9.201, 5.213, 8.2], [2.603, 9.513, 13.182], [5.508, 5.264, 10.242], [3.167, 1.871, 7.651], [7.318, 8.254, 6.317], [9.752, 2.509, 23.088], [8.398, 9.513, 24.549], [3.147, 6.009, 24.559], [8.397, 6.008, 24.55], [9.765, 6.008, 23.082], [7.096, 4.256, 24.188], [9.765, 9.51, 23.08], [9.534, 4.159, 18.779], [4.271, 4.132, 18.836], [7.152, 2.434, 20.222], [1.85, 7.759, 24.189], [7.102, 7.76, 24.18], [9.474, 6.093, 20.701], [8.339, 0.773, 22.599], [5.948, 2.511, 24.617], [0.339, 2.745, 19.502], [8.12, 7.781, 20.498], [3.089, 4.251, 22.608], [7.022, 9.529, 20.267], [1.843, 0.761, 24.196], [7.256, 5.432, 15.349], [1.206, 10.237, 17.524], [6.909, 6.128, 20.661], [9.14, 6.182, 17.369], [5.704, 9.534, 18.459], [0.695, 2.509, 24.618], [5.618, 4.257, 22.804], [7.104, 1.075, 13.54], [3.163, 4.071, 20.474], [4.513, 6.009, 23.086], [0.369, 4.257, 22.806], [5.957, 6.014, 24.608], [2.043, 2.233, 20.388], [1.324, 7.585, 19.536], [3.102, 7.761, 22.604], [5.617, 0.763, 22.804], [4.501, 2.51, 23.095], [1.988, 9.841, 20.353], [3.448, 0.773, 20.531], [9.999, 3.839, 15.498], [5.958, 9.508, 24.61], [6.996, 4.555, 18.589], [5.628, 7.761, 22.792], [2.15, 3.598, 13.451], [7.096, 0.762, 24.187], [7.543, 2.636, 16.945], [4.512, 9.511, 23.088], [0.398, 9.531, 19.226], [3.139, 2.512, 24.577], [3.093, 7.969, 20.466], [8.34, 4.25, 22.6], [8.116, 4.371, 20.338], [0.706, 6.013, 24.613], [9.543, 9.4, 20.953], [3.146, 9.512, 24.56], [4.448, 2.52, 21.014], [0.369, 0.764, 22.805], [3.088, 0.773, 22.609], [0.287, 5.99, 18.765], [3.938, 6.044, 20.808], [1.844, 4.256, 24.195], [8.389, 2.511, 24.568], [4.378, 9.478, 21.019], [0.38, 7.76, 22.795], [9.492, 2.671, 21.021], [8.352, 7.761, 22.595], [8.219, 0.725, 20.425], [8.47, 4.411, 16.508], [1.331, 4.614, 19.862], [0.705, 9.506, 24.611], [4.635, 0.695, 18.894], [9.38, 8.187, 18.665], [3.809, 5.009, 15.69], [7.308, 7.637, 14.136], [1.134, 2.455, 17.684], [6.07, 9.667, 13.887], [6.214, 2.737, 14.009], [1.713, 4.016, 15.81], [10.021, 10.337, 11.557], [0.565, 2.008, 13.46], [5.475, 4.683, 14.25], [5.876, 2.604, 18.501], [5.454, 6.018, 19.001], [8.544, 10.035, 10.191], [8.235, 8.319, 16.039], [1.448, 1.622, 15.416], [4.306, 7.991, 18.821], [6.183, 6.289, 12.68], [1.38, 0.023, 13.061], [9.645, 0.992, 16.677], [9.93, 0.844, 19.335], [2.955, 6.954, 15.778]]}, "structure_after_r2SCAN": {"cell_angstrom": [10.5, 10.5, 30.0], "elements": "O Si O O O O Si O O O Si O O O Si O O Si O Si O Si O O O Si O Si Si O Si Si O O O O Si O O O O O Si O O O O O Si Si Si Si O O O O O O O O Si O O Si Si Si O O Si O Si O Hf O O O Hf Hf Hf O O O Hf Hf O O O Hf Hf O O Hf O O O O Hf O O Hf Hf Hf O O O O O O Hf O Hf O O O O O Hf O Hf Hf O Hf O Hf O O O O O O Hf O Hf O O O O O Hf Hf O O O O O Ho O O O Gd Ho Ho Ho Ho Ho O O O O O O O O Gd", "tags": "10101111011001011011101010001011110111000010000100101010010000010110110022222221112212211212111112211222112221112121212121212121221122121211121111111111111111111111", "positions_angstrom": [[7.818, 1.131, 15.477], [9.276, 6.598, 9.099], [8.057, 1.119, 18.161], [2.996, 5.014, 5.382], [6.98, 1.117, 11.584], [8.489, 8.611, 12.407], [1.153, 7.026, 12.938], [9.39, 1.19, 13.084], [1.563, 6.036, 7.113], [8.936, 6.474, 10.683], [2.657, 4.714, 11.967], [9.256, 2.443, 7.666], [2.486, 1.594, 9.106], [3.79, 9.874, 14.56], [8.118, 1.306, 7.555], [5.622, 10.36, 16.572], [3.95, 9.936, 11.859], [5.619, 5.34, 8.653], [2.062, 6.545, 17.054], [4.562, 9.287, 10.485], [5.517, 8.065, 15.314], [3.418, 9.474, 7.636], [4.529, 7.67, 10.803], [8.483, 7.932, 8.58], [7.695, 8.492, 18.249], [4.455, 5.193, 6.085], [5.246, 6.572, 5.722], [1.819, 4.564, 6.449], [1.275, 1.666, 16.61], [4.248, 5.209, 7.743], [9.029, 8.369, 17.251], [1.594, 2.69, 9.944], [1.702, 5.991, 11.786], [9.972, 6.586, 13.193], [0.328, 7.123, 9.045], [2.411, 8.206, 13.272], [5.348, 9.683, 15.116], [0.46, 8.162, 11.772], [0.644, 3.569, 8.954], [4.739, 2.2, 7.799], [10.146, 8.079, 6.671], [4.772, 8.794, 7.06], [9.455, 7.433, 11.89], [6.522, 4.073, 8.134], [7.016, 1.912, 6.521], [3.622, 9.763, 9.239], [6.17, 6.789, 8.181], [6.078, 9.687, 10.146], [5.922, 2.996, 7.043], [5.887, 7.631, 6.807], [7.294, 0.29, 10.249], [8.675, 8.676, 7.155], [2.613, 3.77, 10.654], [8.685, 10.321, 7.204], [0.75, 1.881, 11.057], [0.257, 4.085, 6.346], [2.465, 3.141, 6.971], [1.618, 6.315, 14.373], [2.119, 8.528, 7.489], [7.323, 1.287, 8.97], [10.026, 3.853, 7.8], [3.101, 0.407, 6.903], [5.366, 3.873, 5.783], [5.198, 6.356, 11.464], [0.922, 7.451, 7.552], [8.561, 1.752, 16.683], [4.156, 5.344, 12.285], [9.201, 5.213, 8.2], [2.945, 9.751, 13.11], [5.632, 5.367, 10.252], [3.167, 1.871, 7.651], [7.318, 8.254, 6.317], [10.565, 3.348, 22.888], [9.21, 10.352, 24.349], [3.959, 6.848, 24.358], [9.209, 6.848, 24.35], [10.577, 6.847, 22.881], [7.908, 5.096, 23.987], [10.577, 10.349, 22.88], [10.248, 4.912, 18.636], [4.989, 5.009, 18.684], [7.949, 3.224, 20.136], [2.663, 8.598, 23.988], [7.914, 8.599, 23.98], [10.229, 6.887, 20.554], [9.151, 1.612, 22.398], [6.76, 3.35, 24.416], [1.085, 3.508, 19.271], [8.841, 8.571, 20.329], [3.901, 5.09, 22.407], [7.761, 10.291, 20.235], [2.655, 1.6, 23.995], [7.566, 5.879, 15.271], [1.763, 10.799, 17.34], [7.668, 6.928, 20.528], [9.69, 6.882, 17.256], [6.352, 10.314, 18.37], [1.507, 3.348, 24.418], [6.43, 5.096, 22.603], [7.414, 1.337, 13.49], [3.866, 4.916, 20.288], [5.325, 6.848, 22.886], [1.181, 5.096, 22.605], [6.769, 6.853, 24.408], [2.792, 3.07, 20.191], [2.058, 8.329, 19.394], [3.914, 8.6, 22.404], [6.429, 1.602, 22.604], [5.313, 3.35, 22.895], [2.747, 10.643, 20.138], [4.157, 1.599, 20.355], [10.326, 4.333, 15.53], [6.77, 10.347, 24.41], [7.713, 5.324, 18.512], [6.44, 8.6, 22.592], [2.227, 3.834, 13.248], [7.908, 1.601, 23.987], [8.046, 3.296, 16.938], [5.324, 10.35, 22.888], [1.114, 10.231, 19.103], [3.951, 3.351, 24.376], [3.816, 8.785, 20.304], [9.152, 5.089, 22.399], [8.898, 5.153, 20.208], [1.518, 6.852, 24.412], [10.303, 10.181, 20.778], [3.959, 10.351, 24.36], [5.208, 3.361, 20.798], [1.181, 1.603, 22.604], [3.9, 1.612, 22.409], [0.939, 6.766, 18.566], [4.691, 6.858, 20.669], [2.656, 5.095, 23.994], [9.202, 3.35, 24.367], [5.119, 10.327, 20.844], [1.192, 8.599, 22.595], [10.322, 3.502, 20.848], [9.165, 8.6, 22.394], [8.957, 1.476, 20.243], [8.909, 5.095, 16.49], [2.071, 5.399, 19.587], [1.517, 10.346, 24.411], [5.338, 1.517, 18.754], [10.102, 8.92, 18.453], [4.14, 5.345, 15.347], [7.529, 7.924, 14.196], [1.767, 2.991, 17.47], [6.415, 10.045, 13.969], [6.536, 3.037, 13.8], [2.077, 4.415, 15.45], [10.238, 10.316, 11.582], [0.803, 2.17, 13.273], [5.846, 4.95, 14.124], [6.509, 3.421, 18.561], [6.198, 6.842, 18.893], [8.765, 10.15, 10.201], [8.745, 8.873, 15.802], [1.836, 2.036, 15.165], [5.059, 8.764, 18.773], [6.278, 6.606, 12.649], [1.68, 0.208, 13.008], [10.154, 1.602, 16.557], [10.671, 1.598, 19.197], [3.287, 7.349, 15.334]]}, "notes_on_the_results": {"known_limit": "Where our DFT code holds a lanthanide's 4f shell in the core, it uses pslibrary's PAW files with an added f projector. That projector was set by agreement with VASP, so a repeat in VASP isn't wholly independent. "}, "run_times": ["melt and quench of 2 cells with the learned potential PET-MAD, 64 runs (164 atoms): 2,476 to 5,236 s each on 4 vCPUs (AMD EPYC, Intel Xeon).", "r²SCAN relaxation in VASP, 128 runs (164 atoms): 1,748 to 6,874 s each on 16 vCPUs (AMD EPYC, Intel Xeon).", "HSE06 single point in VASP, 4 runs (164 atoms): 1,313 to 2,103 s each on 16 vCPUs (AMD EPYC, Intel Xeon)."]}